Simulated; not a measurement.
{"formula": "Ba2LaBiO6", "space_group": "C2/m", "property": "point defect", "of": {"defect": "La on Ba's site"}, "method": {"name": "r²SCAN supercell at one k-point, searched from several starting structures in PBEsol, relaxed in VASP, given its energies by single points in our DFT code, corrected for its size, and set against HSE06's band edges", "program": "VASP 6.6.1 for the supercells' structures, with our DFT code for their energies, our DFT code for the band edges and the permittivity, and pydefect 0.10.1 for the correction", "known_error": "This sort of defect wasn't checked systematically, but donors' levels deeper than 0.1 eV were 0.4 eV from measured ones on average, and anion vacancies' 0.6 eV; formation energies were 0.5 eV off for Schottky and Frenkel pairs, nearly all in halides, and a like calculation of neutral oxygen vacancies was 0.8 eV off. All those tests but the oxygen vacancies' had VASP's energies for the supercells, and not our DFT code's. The cells weren't relaxed again in our DFT code, which would usually change the energies only slightly."}, "notes": ["Charges from +1 to −1 were calculated, in a supercell of 60 atoms whose images lie 10.7 Å apart. There, at one mean-value k-point, away from Γ, VASP relaxed nine defect structures with PBEsol, and then, with r²SCAN, the best at each charge that the defect held. A relaxation stops, often at its first step in the second functional, once it is predicted to gain under 4 meV more in the first or 8 meV in the second, and that gain is counted. One that runs out of steps may have up to 50 meV left. The size correction (after Kumagai and Oba) uses a static permittivity of 19 to 29 by axis.", "Where La has a partly filled d or f shell, its levels are less sure, since r²SCAN misplaces such a shell.", "This La has its usual valence at a charge of +1, so at −1 the last electrons may be trapped on the host's atoms beside it. Only the nearest neighbours are listed, so longer bonds may be left out. In such a compound of Bi, HSE06's gap may be too wide as well as too narrow, and the levels' depths err with it. The edges' error also passes into the formation energies of charged states, and of those with a shallow or localised carrier.", "The remaining notes are on the crystal's structure and ground state.", "The gap in r²SCAN is typically 20 to 30% too narrow, by our tests."], "caution": "Some of these results are doubtful; see the notes after them.", "values": {"host_band_gap_eV": 3.5, "stable_charges": null, "transition_levels": [{"charges": "+1/0", "above_valence_band_eV": null, "below_conduction_band_eV": null}], "formation_energy_with_fermi_level_at_valence_band_top_eV": {"+1": -1.44, "0": null}, "formation_energy_with_fermi_level_in_mid_gap_eV": 0.31, "growth_for_these_energies": {"favours_the_defect": "most", "chemical_potentials_from_elements_at_0_K_eV": {"La": -7.53, "Ba": -4.98}, "in_equilibrium_with": ["solid La₂O₃ from the Materials Project", "solid La₃Bi₅O₁₂ (structure by analogy)"]}, "opposite_growth": {"chemical_potentials_from_elements_at_0_K_eV": {"La": -8.17, "Ba": -4.42}, "in_equilibrium_with": ["O₂ gas at 1000 K and 1 bar", "solid BaO from the Materials Project", "solid Ba₂BiO₄ (structure by analogy)"], "adds_to_formation_energy_eV": 1.2}}, "structure": {"cell": {"a": 10.715, "b": 6.205, "c": 6.27, "beta": 125.11}, "sites": [["Ba", "4i", 0.2475, 0, 0.739], ["La", "2a", 0, 0, 0], ["Bi", "2d", 0, 0.5, 0.5], ["O", "4i", 0.266, 0, 0.1887], ["O", "8j", 0.043, 0.2613, 0.3099]], "relaxed_in": "r²SCAN", "starting_structure": "a calculated one from the Materials Project"}, "ground_state": {"method": "r²SCAN", "program": "our DFT code", "energy_above_hull_meV_per_atom": 0, "magnetic_order": "none"}, "notes_on_the_results": {"notes": ["Aligned by the mean electrostatic potential, HSE06's valence-band top lies 0.64 eV below r²SCAN's, and its conduction-band bottom 0.26 eV above r²SCAN's, whose gap is 2.59 eV with the supercell's settings. These values leave out spin–orbit coupling, which narrows the ground state's gap by 0.03 eV. Unless it is said below, a deep level stays put while those edges move, so its depth changes by that edge's shift.", "The formation energies and levels are from single points in our DFT code with r²SCAN, at the same k-point, on the structures that VASP relaxed: the perfect cell's and the defect's at charges of +1, 0 and −1. The elements' energies are our DFT code's too, as the chemical potentials are. The structures, the spins, the orbitals that decide which states count and the trapped electron's binding are VASP's. So are r²SCAN's own gap and band edges above.", "The level (+1/0) isn't settled: at a charge of 0, the search for a trapped electron found only one that has at most a quarter of its orbital on any one atom, and whose depth this method can't give. Such a carrier can still be a small polaron that one atom shares with its neighbours. By r²SCAN or r²SCAN+rVV10, with the self-interaction taken out, most that we examined had over two thirds of their orbital on seven atoms.", "At a charge of +1, it has 7 O at 2.46 to 3.25 Å, where Ba had 7 O at 2.71 to 3.15 Å. At a charge of −1, it has 6 O at 2.32 to 3.35 Å, where Ba had 7 O at 2.71 to 3.15 Å (of which 1 O is now 3.37 Å away).", "These further numbers aren't settled. A state at a charge of 0 isn't counted, since a carrier might trap itself more deeply. If it is counted, then by r²SCAN's own states, at +1, 0 and −1, the metastable (+1/0) lies 0.46 eV below the conduction-band bottom. At a charge of 0 the search for a trapped electron found one that is bound by 0.77 eV, but only 22% of it lies on its leading atom. The distortion that traps the electron costs 0.97 eV, so that its light would peak at 1.76 eV.", "At a charge of −1, but for the move of the conduction-band bottom to HSE06's, electrons are bound hardly more deeply than in the perfect crystal, if at all, and may lie on the host. So that charge isn't counted. Whether a charge more negative than 0 is stable isn't known, since that turns on an energy that this method can't give.", "These numbers aren't settled, and are only for information. The charges that came out stable are +1 and −1. With the Fermi level at the valence-band top, the formation energy came out at 2.05 eV or less at a charge of 0 and 4.28 eV at −1. A bound isn't a run's energy, but that of the next charge with a weakly bound carrier added. Counted from the valence-band top, the runs put the level (+1/−1) at 2.86 eV.", "O₂ is taken as no richer than at 1000 K and 1 bar, and all else is at 0 K. With the Fermi level less than 1.44 eV above the valence-band top its energy is below zero, so it would form until it had pushed the Fermi level back."]}, "run_times": {"this_property": ["Our DFT code, r²SCAN single point, 5 runs: from 8 s (10 atoms, 60 k-points) to 40 s (60 atoms, 1 k-point) on 4 vCPUs, summing to 2.4 min.", "Our DFT code, HSE06 single point with band energies (10 atoms, 60 k-points, bands at 6 k-points): 86 s on 16 vCPUs (AMD EPYC).", "Our DFT code, r²SCAN single point with band energies (10 atoms, 5×5×5 k-mesh, bands at 4 k-points): 12 s on 4 vCPUs (AMD EPYC).", "Our DFT code, r²SCAN DFPT Γ-point phonons, permittivity and Born charges with their ground state (10 atoms, 96 k-points, further k-points of its own for the field's response): 30 s on 16 vCPUs (AMD EPYC).", "pydefect, finite-size charge corrections, 16 runs: 2 to 3 s each on 4 vCPUs, summing to 36 s.", "Its runs, timed or not, include those on the perfect crystal, and any on an element, but not those behind its hull of competing phases."]}}